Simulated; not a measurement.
{"formula": "MoIrPt2", "space_group": "Pmm2", "property": "Bader charges", "method": {"name": "r²SCAN, with Bader's analysis of the density", "program": "our DFT code", "known_error": "In our tests on over 100 crystals, our DFT code's and VASP's mean charges of an element differed by 0.01 e in the median, and by about 0.3 e at most, in perchlorates, where our DFT code's match a calculation with all the electrons."}, "notes": ["Sites are numbered by element in the order of the structure's list, and are given only where an element's atoms differ by 0.05 e or more.", "A Bader charge is not an oxidation state: in a salt it's usually smaller, and in an alloy it also counts how the atoms share the space.", "Our own script averages the atoms' charges, and gives any maximum of the density on a bond between two like atoms of a non-metal or metalloid to those atoms.", "Electrons between the atoms, as in an electride, count as an atom's unless the density has a maximum there.", "The values leave out spin–orbit coupling."], "values": {"mean_charges_e": {"Mo": 1.08, "Ir": -0.36, "Pt": -0.36}, "charges_of_unlike_sites_e": {"Pt1": -0.29, "Pt2": -0.43}, "mean_basin_volumes_Å3": {"Mo": 12.3, "Ir": 15.7, "Pt": 15.9}}, "structure": {"cell": {"a": 2.748, "b": 3.917, "c": 5.558}, "sites": [["Mo", "1a", 0, 0, 0], ["Ir", "1d", 0.5, 0.5, 0.2293], ["Pt", "1a", 0, 0, 0.4872], ["Pt", "1d", 0.5, 0.5, 0.7437]], "relaxed_in": "r²SCAN", "starting_structure": "a calculated one from the Alexandria database"}, "ground_state": {"method": "r²SCAN", "program": "our DFT code", "energy_above_hull_meV_per_atom": 84, "magnetic_order": "none"}, "run_times": {"this_property": ["Our DFT code, r²SCAN single point with Bader charges (4 atoms, 3,510 k-points): 37 s on 4 vCPUs (AMD EPYC)."]}}